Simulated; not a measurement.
{"formula": "LiCo(CO3)(PO4)", "space_group": "P2_1", "property": "electric field gradients and quadrupole couplings", "method": {"name": "r²SCAN+U (U = 2.3 eV on Co)", "program": "dft", "known_error": "In our tests on 74 crystals, none a known magnet or with a U, 83 quadrupole couplings lay typically 10% from the measured ones, but small ones can be far off, and in four salts with nearly degenerate d orbitals Fe's Mössbauer splittings were mostly 1.6 to 3 times too large."}, "notes": ["The gradients are for atoms at rest. Vzz is the tensor's principal value of largest size. A coupling is the size of eQVzz/h, for the isotope's tabulated quadrupole moment Q (Stone, IAEA, INDC(NDS)-0833, 2021). A site's number counts its element's sites in the structure's order.", "The gradients are those of the magnetic state, whose order, uneven filling of the orbitals or slight distortion can give a site a gradient or an asymmetry that the structure's symmetry forbids. Where it makes a site's atoms differ, the largest is given. An NQR line leaves out the hyperfine field of that order, which would split it.", "The remaining notes are on the crystal's structure and ground state.", "In our tests on oxides, the gap in r²SCAN with a U missed measured ones by 0.5 eV on average, and was about as often too wide as too narrow.", "r²SCAN+U can choose the wrong magnetic order, or give one to a crystal that really has none."], "caution": "Some of these results are doubtful; see the notes after them.", "structure": {"cell": {"a": 4.917, "b": 6.012, "c": 8.452, "beta": 93.79}, "sites": [["Li", "2a", 0.2216, 0, 0.276], ["Co", "2a", 0.2069, 0.2502, 0.8325], ["C", "2a", 0.2806, 0.2496, 0.5643], ["P", "2a", 0.2814, 0.7553, 0.9269], ["O", "2a", 0.0412, 0.2547, 0.623], ["O", "2a", 0.1407, 0.7651, 0.0824], ["O", "2a", 0.1815, 0.5593, 0.8201], ["O", "2a", 0.2067, 0.9507, 0.8141], ["O", "2a", 0.3277, 0.2261, 0.4259], ["O", "2a", 0.4089, 0.2401, 0.035], ["O", "2a", 0.4692, 0.2661, 0.683]], "relaxed_in": "r²SCAN+U (U = 2.3 eV on Co)", "starting_structure": "a calculated one from the Materials Project"}, "values": {"sites": {"Li": {"Vzz_1e21_V_per_m2": 0.154, "asymmetry": 0.64, "isotope": "7Li", "quadrupole_coupling_size_MHz": 0.149, "highest_NQR_line_MHz": 0.079}, "Co": {"Vzz_1e21_V_per_m2": -15.2, "asymmetry": 0.27, "Vzz_axis": "towards a neighbouring O", "isotope": "59Co", "quadrupole_coupling_size_MHz": 154, "highest_NQR_line_MHz": 32.8}, "C": {"Vzz_1e21_V_per_m2": 2.57, "asymmetry": 0.72}, "P": {"Vzz_1e21_V_per_m2": 0.62, "asymmetry": 0.93}, "O1": {"Vzz_1e21_V_per_m2": -10.9, "asymmetry": 0.68, "isotope": "17O", "quadrupole_coupling_size_MHz": 6.72, "highest_NQR_line_MHz": 1.88}, "O2": {"Vzz_1e21_V_per_m2": 11.0, "asymmetry": 0.43, "isotope": "17O", "quadrupole_coupling_size_MHz": 6.81, "highest_NQR_line_MHz": 1.98}, "O3": {"Vzz_1e21_V_per_m2": 11.3, "asymmetry": 0.56, "isotope": "17O", "quadrupole_coupling_size_MHz": 6.98, "highest_NQR_line_MHz": 1.99}, "O4": {"Vzz_1e21_V_per_m2": 11.7, "asymmetry": 0.34, "isotope": "17O", "quadrupole_coupling_size_MHz": 7.22, "highest_NQR_line_MHz": 2.12}, "O5": {"Vzz_1e21_V_per_m2": -9.79, "asymmetry": 0.88, "isotope": "17O", "quadrupole_coupling_size_MHz": 6.06, "highest_NQR_line_MHz": 1.63}, "O6": {"Vzz_1e21_V_per_m2": 10.4, "asymmetry": 0.64, "isotope": "17O", "quadrupole_coupling_size_MHz": 6.41, "highest_NQR_line_MHz": 1.8}, "O7": {"Vzz_1e21_V_per_m2": -11.5, "asymmetry": 0.68, "isotope": "17O", "quadrupole_coupling_size_MHz": 7.11, "highest_NQR_line_MHz": 1.98}}}, "ground_state": {"method": "r²SCAN+U", "program": "dft", "energy_above_hull_meV_per_atom": 109, "magnetic_order": "antiferromagnetic"}, "notes_on_the_results": {"notes": ["By Löwdin's projections, Co's d orbitals hold 7.04 electrons, and dxy + dx²−y² − (dxz + dyz)/2 − dz² is −0.53, with z along the axis of Vzz. These counts move charge from anions to cations, so they compare only between sites with like neighbours, and to about 0.03 electron. A positive imbalance makes Vzz more positive, but uneven p orbitals, which aren't counted, often outweigh it.", "Where the asymmetry is near 1, Vzz's sign and axis say little.", "The remaining notes are on the crystal's structure and ground state.", "The electrons with a U may settle in several states, and this is the lowest that a search found in this cell."]}, "run_times": {"this_property": ["r²SCAN+U single point with electric field gradients (44 atoms, 80 k-points, spin-polarised): 9.8 min on 16 vCPUs (Intel Xeon).", "r²SCAN+U single point (44 atoms, 80 k-points, spin-polarised): 8.8 min on 16 vCPUs (Intel Xeon).", "Together these used 4.9 vCPU-hours."]}}